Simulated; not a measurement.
{"formula": "BaPdO(AsO4)", "space_group": "C2/c", "property": "refractive index and optical absorption", "method": {"name": "r²SCAN by independent particles, moved to HSE06's gap, without excitons, local fields, phonons or spin–orbit coupling", "program": "dft", "known_error": "We have no test on magnets, and in our tests on 54 other crystals with direct gaps over 1.2 eV, it missed the refractive index measured below the gap by 3% on average."}, "notes": ["The onsets share the error of HSE06's gap. We have no test on such magnets, and in our tests on 44 magnetic insulators of 3d metals HSE06 missed the measured gap by 0.7 eV on average.", "Coordinates of k are in the reciprocal axes of the conventional cell.", "The remaining notes are on the crystal's structure and ground state.", "r²SCAN can choose the wrong magnetic order, or give one to a crystal that really has none."], "caution": "Some of these results are doubtful; see the notes after them.", "values": {"refractive_index_at_long_wavelengths": 2.71, "electronic_permittivity": 8.63, "refractive_index_at_589_nm": 1.62, "refractive_index_at_589_nm_by_polarisation": {"along c": 0.97, "perpendicular to the bc plane": 1.84, "along b": 2.05}, "birefringence_at_long_wavelengths": 2.485, "birefringence_at_589_nm": 1.08, "abbe_number": null, "onset_of_direct_absorption_at_1_per_μm_eV": 1.49, "onset_above_band_gap_eV": 0.0, "onset_of_direct_absorption_at_10_per_μm_eV": 1.51, "direct_absorption_at_589_nm_per_μm": 37, "efficiency_of_an_ideal_solar_cell_0.5_μm_thick_by_direct_absorption_percent": 32.2}, "structure": {"cell": {"a": 7.563, "b": 9.65, "c": 6.957, "beta": 103.92}, "sites": [["Ba", "4e", 0, 0.357, 0.25], ["Pd", "4a", 0, 0, 0], ["As", "4e", 0, 0.7161, 0.25], ["O", "4e", 0, 0.0752, 0.25], ["O", "8f", 0.1215, 0.1802, 0.6257], ["O", "8f", 0.135, 0.3865, 0.9175]], "relaxed_in": "r²SCAN", "starting_structure": "a calculated one from the Alexandria database"}, "ground_state": {"method": "r²SCAN", "program": "dft", "energy_above_hull_meV_per_atom": 76, "magnetic_order": "antiferromagnetic"}, "notes_on_the_results": {"notes": ["Every transition is moved up by 1.24 eV, which makes the least direct gap 1.49 eV, as in HSE06. That is also its band gap.", "The transition across r²SCAN's least direct gap, at the zone-boundary point k = (0.5, 0.5, −0.5), is weak: its Kane energy 2|p|²/m is 0.28 eV, as a mean over polarisations. No transition at that point up to 3.0 eV higher has a mean Kane energy of 1 eV. But absorption is strong just above that gap, so the transition across the least direct gap doesn't describe the edge.", "Some polarisation reaches 1 per μm at 1.49 eV, and at 1.61 eV all of them do, a spread of 0.12 eV. The first polarisation lies along c and the last perpendicular to the bc plane, 89° apart.", "Up to 8 eV, the mean ε₂, smoothed by 0.1 eV, has peaks of 30 at 1.7 eV, 3.0 at 4.1 eV, 2.9 at 6.0 eV and 2.7 at 6.9 eV.", "Light of 589 nm lies above the direct gap, so the index there is the real part of a complex one, which we haven't tested and which can change fast with the wavelength. The mean index doesn't rise from 656 nm to 486, where it is 2.02 and 1.46, so it has no Abbe number.", "The mean indices, the absorption, its onsets and the efficiency are from n and k averaged over the three principal polarisations, whose permittivities are the eigenvalues of the complex tensor. The electronic permittivity is the mean of those eigenvalues in the static limit, and so needn't be the mean index squared. At 589 nm the three polarisations have indices of 0.97, 1.84 and 2.05, and coefficients 4πk/λ of 105, 1.8 and 2.9 per μm. The onsets that are given for single polarisations are for linear ones, which needn't be these. Where the polarisations differ much, a real film or powder can be far from their mean, depending on its grains' size and orientation. For the first polarisation, ε₁ is negative, and a flat face would reflect 86% of the light, so the coefficient says how fast light dies away inside the crystal, and not how much of a beam is absorbed. Strong transitions at lower photon energies push at least one polarisation's ε₁ near or below zero there. Local fields and those transitions' lifetimes would move and weaken that resonance, so the values at this wavelength are only rough.", "Sunlight (AM1.5G) offers 29.3 mA/cm² above the band gap of 1.49 eV, of which a film 500 nm thick on a mirror, with no reflection at its front, absorbs 29.3. With only the radiative loss of a perfect absorber with that gap, a film's efficiency would be 32.2%. That is as uncertain as the absorption near the edge.", "The shift exceeds the gap that it corrects, so the strength of the absorption near the edge is uncertain. Where that absorption is strong, the index is uncertain too, even at long wavelengths. In a magnet one shift for all transitions is crude, and those within an ion's own shell, which colour many such crystals, are missing.", "HSE06 can hold up moments and open a false gap in a compound of a 4d or 5d metal that is really a metal, as many ruthenates and molybdates are.", "The remaining notes are on the crystal's structure and ground state.", "In r²SCAN, a gap as narrow as this crystal's is often half the real one, or less."]}, "run_times": {"this_property": ["HSE06 single point with band energies (16 atoms, 45 k-points, bands at 9 k-points, spin-polarised): 65 s on 16 vCPUs (AMD EPYC).", "r²SCAN single point with independent-particle optics (16 atoms, 180 k-points, 45-point k-mesh for the optics, 145 bands, k·p interpolation between the k-points, spin-polarised): 57 s on 16 vCPUs (AMD EPYC).", "r²SCAN single point with independent-particle optics (16 atoms, 180 k-points, 1 k-point for the optics, 40 empty bands, spin-polarised): 69 s on 16 vCPUs (AMD EPYC).", "Together these used 51 vCPU-minutes."]}}